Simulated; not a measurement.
{"formula": "La3Ga3Al2", "space_group": "Cmcm", "property": "Bader charges", "method": {"name": "r²SCAN, with Bader's analysis of the density", "program": "our DFT code", "known_error": "In our tests on over 100 crystals, our DFT code's and VASP's mean charges of an element differed by 0.01 e in the median, and by about 0.3 e at most, in perchlorates, where our DFT code's match a calculation with all the electrons."}, "notes": ["Sites are numbered by element in the order of the structure's list, and are given only where an element's atoms differ by 0.05 e or more.", "A Bader charge is not an oxidation state: in a salt it's usually smaller, and in an alloy it also counts how the atoms share the space.", "Our own script averages the atoms' charges, and gives any maximum of the density on a bond between two like atoms of a non-metal or metalloid to those atoms.", "Electrons between the atoms, as in an electride, count as an atom's unless the density has a maximum there."], "caution": "The crystal's structure or ground state is in some doubt; see the notes after the results.", "values": {"mean_charges_e": {"La": 1.34, "Ga": -1.53, "Al": 0.29}, "charges_of_unlike_sites_e": {"La1": 1.26, "La2": 1.38, "Ga1": -1.61, "Ga2": -1.49}, "mean_basin_volumes_Å3": {"La": 25.7, "Ga": 29.9, "Al": 19.0}}, "structure": {"cell": {"a": 4.352, "b": 11.707, "c": 16.085}, "sites": [["La", "4c", 0, 0.0456, 0.25], ["La", "8f", 0, 0.3508, 0.0942], ["Ga", "4c", 0, 0.7729, 0.25], ["Ga", "8f", 0, 0.0758, 0.0526], ["Al", "8f", 0, 0.357, 0.6171]], "relaxed_in": "r²SCAN", "starting_structure": "a calculated one from the Alexandria database"}, "ground_state": {"method": "r²SCAN", "program": "our DFT code", "energy_above_hull_meV_per_atom": 46, "magnetic_order": "none"}, "notes_on_the_results": {"notes": ["The remaining notes are on the crystal's structure and ground state.", "Another structure of this formula, one from Alexandria in space group Cmcm too but with its atoms arranged differently, lies 5 meV per atom below the crystal."]}, "run_times": {"this_property": ["Our DFT code, r²SCAN single point with Bader charges (16 atoms, 288 k-points): 29 s on 16 vCPUs (Intel Xeon)."]}}